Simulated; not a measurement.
{"formula": "CaSn(SO4)2", "space_group": "P-3m1", "property": "refractive index and optical absorption", "method": {"name": "r²SCAN by independent particles, moved to HSE06's gap, without excitons, local fields, phonons or spin–orbit coupling", "program": "dft", "known_error": "In our tests on 54 crystals with direct gaps over 1.2 eV, it missed the refractive index measured below the gap by 3% on average, while Abbe numbers were about a quarter too high, and absorption near the edge was often only half the measured."}, "notes": ["The remaining notes are on the crystal's structure and ground state.", "The gap in r²SCAN is typically 20 to 30% too narrow, by our tests."], "structure": {"cell": {"a": 5.252, "c": 7.446}, "sites": [["Ca", "1a", 0, 0, 0], ["Sn", "1b", 0, 0, 0.5], ["S", "2d", "1/3", "2/3", 0.1841], ["O", "2d", "1/3", "2/3", 0.9878], ["O", "6i", 0.1792, 0.8208, 0.2511]], "relaxed_in": "r²SCAN", "starting_structure": "a calculated one from the Alexandria database"}, "values": {"refractive_index_at_long_wavelengths": 1.73, "electronic_permittivity": 3.0, "refractive_index_at_589_nm": 1.76, "refractive_index_at_589_nm_by_polarisation": {"across c": 1.74, "along c": 1.8}, "birefringence_at_long_wavelengths": 0.06, "birefringence_at_589_nm": 0.058, "abbe_number": 32, "onset_of_direct_absorption_at_1_per_μm_eV": 4.86, "onset_above_band_gap_eV": 0.04, "onset_of_direct_absorption_at_10_per_μm_eV": 4.9, "direct_absorption_at_589_nm_per_μm": 0, "efficiency_of_an_ideal_solar_cell_0.5_μm_thick_by_direct_absorption_percent": 0.0}, "ground_state": {"method": "r²SCAN", "program": "dft", "energy_above_hull_meV_per_atom": 130, "magnetic_order": "none"}, "notes_on_the_results": {"notes": ["Every transition is moved up by 0.89 eV, which makes the least direct gap 4.86 eV, as in HSE06. The band gap in HSE06 is 4.82 eV, and without phonons nothing is absorbed between the two.", "The transition across r²SCAN's least direct gap, at M, is allowed: its Kane energy 2|p|²/m is 1.05 eV, as a mean over polarisations (1.5 across c and 0.19 along c).", "The polarisations' onsets lie close together: their spread, from where one reaches 1 per μm to where all do, is 0.03 eV.", "Up to 12 eV, the mean ε₂, smoothed by 0.1 eV, has 7 peaks, of which the lowest in energy and the most prominent are 2.4 at 5.1 eV, 3.0 at 7.5 eV, 2.6 at 8.0 eV and 2.3 at 9.0 eV.", "The onsets share the error of HSE06's gap. In our tests on crystals other than halides to which it gave 4 to 6 eV, HSE06 missed 14 measured band gaps by 0.4 eV on average, nearly always too narrow, and 28 edges of absorption by as much, either way."]}, "run_times": {"this_property": ["HSE06 single point with band energies (12 atoms, 36 k-points, bands at 2 k-points): 13 s on 16 vCPUs (AMD EPYC).", "r²SCAN single point with independent-particle optics (12 atoms, 108 k-points, 85 bands, k·p interpolation between the k-points): 26 s on 4 vCPUs (AMD EPYC).", "r²SCAN single point with independent-particle optics (12 atoms, 108 k-points, 1 k-point for the optics, 27 empty bands): 10 s on 4 vCPUs (AMD EPYC).", "Together these used 5.9 vCPU-minutes."]}}